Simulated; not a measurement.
{"formula": "CaB5O8(OH)·H2O", "space_group": "P2_1/c", "property": "point defect", "of": {"defect": "Li on Ca's site"}, "method": {"name": "HSE06 supercell at one k-point, with the atoms held where r²SCAN+rVV10 left them after a search in PBEsol, and corrected for its size", "program": "VASP 6.6.1, with our DFT code for the band gap and the permittivities, and pydefect 0.10.1 for the correction", "known_error": "Only two deep acceptors' levels were checked, which were 0.06 and 0.13 eV deeper than measured; it binds localised holes less deeply than our study in r²SCAN, by up to 2 eV in the widest gaps."}, "notes": ["Charges from +1 to −1 were calculated, in a supercell of 228 atoms whose images lie 11.2 Å apart. There, at one mean-value k-point, away from Γ, VASP relaxed ten defect structures with PBEsol, and then, with r²SCAN+rVV10, the best at each charge that the defect held. A relaxation stops, often at its first step in the second functional, once it is predicted to gain under 4 meV more in the first or 8 meV in the second, and that gain is counted. One that runs out of steps may have up to 50 meV left. The size correction (after Kumagai and Oba) uses a static permittivity of 6.0 to 8.0 by axis.", "Only the nearest neighbours are listed, so longer bonds may be left out.", "The remaining notes are on the crystal's structure and ground state.", "The gap in r²SCAN+rVV10 is typically 20 to 30% too narrow, by our tests."], "caution": "Some of these results are doubtful; see the notes after them.", "structure": {"cell": {"a": 6.511, "b": 19.355, "c": 6.513, "beta": 119.4}, "sites": [["Ca", "4e", 0.1813, 0.1933, 0.0414], ["H", "4e", 0.1213, 0.0391, -0.0542], ["H", "4e", 0.1764, 0.5426, 0.093], ["H", "4e", 0.374, 0.0519, 0.1571], ["B", "4e", 0.0872, 0.155, 0.551], ["B", "4e", 0.2222, 0.6841, 0.3487], ["B", "4e", 0.3229, 0.6716, 0.0417], ["B", "4e", 0.3239, 0.0491, 0.6478], ["B", "4e", 0.4866, 0.6599, 0.7685], ["O", "4e", 0.0099, 0.1912, 0.3204], ["O", "4e", 0.0921, 0.6659, 0.8764], ["O", "4e", 0.1082, 0.0813, 0.5249], ["O", "4e", 0.2149, 0.0718, 0.0677], ["O", "4e", 0.2724, 0.6905, 0.5745], ["O", "4e", 0.3, 0.1884, 0.7257], ["O", "4e", 0.3337, 0.5217, 0.1632], ["O", "4e", 0.3902, 0.6721, 0.282], ["O", "4e", 0.4733, 0.5855, 0.7393], ["O", "4e", 0.5023, 0.6781, 0.9968]], "relaxed_in": "r²SCAN+rVV10", "starting_structure": "a measured one from the Crystallography Open Database"}, "values": {"host_band_gap_eV": 7.33, "stable_charges": [0, -1], "further_charges_may_be_stable": true, "transition_levels": [{"charges": "0/-1", "above_valence_band_eV": 0.63, "below_conduction_band_eV": 6.69}]}, "ground_state": {"method": "r²SCAN+rVV10", "program": "our DFT code", "energy_above_hull_meV_per_atom": 8, "magnetic_order": "none"}, "notes_on_the_results": {"notes": ["VASP then ran HSE06 on two of the defect's structures and on the perfect cell, with the atoms held. Those are the states that were stable in r²SCAN or might become so, and the hybrid hasn't tested any other charge. The valence-band top is the perfect cell's highest level, moved by r²SCAN's step from its k-point to the true top, and the gap of 7.3 eV is HSE06's by our DFT code.", "As the Fermi level rises through the gap, the defect's charge goes from 0 to −1. (0/−1) lies 0.63 eV above the valence-band top and 6.69 eV below the conduction-band bottom. No positive state was found to be stable in the gap (but no starting structure put a second hole into the first one's distortion).", "Counting from the valence-band top, the study from r²SCAN+rVV10's energies, in the same gap, has (0/−1) at 2.00 eV. That study's energy at a charge of 0 isn't plain r²SCAN's, whose self-interaction tends to spread a carrier. The trapped hole's energy is taken from its orbital, as calculated in the same structure without that carrier.", "At a charge of −1, it has 5 O at 1.99 to 2.81 Å, where Ca had 9 O at 2.36 to 2.70 Å (of which 4 O are now 2.96 to 3.16 Å away), and lies 0.5 Å off the site. At a charge of 0, with one unpaired electron and 97% of the atoms' spin on one O, it has 5 O at 1.98 to 2.22 Å, where Ca had 9 O at 2.36 to 2.70 Å (of which 5 O are now 2.83 to 3.66 Å away), and lies 1.1 Å off the site, and one H atom has moved 1.0 Å away from the defect's site.", "With self-interaction taken out, the study in r²SCAN traps a hole 2.00 eV from the valence-band top, at a charge of 0. Methods can differ by half an eV or more on such a carrier, even on one structure.", "HSE06 often makes so wide a gap too narrow, by a few tenths of an eV or, in the widest, by over 2 eV, so levels may lie further from one edge or both than is given, and one just inside the true gap may be missed."]}, "run_times": {"this_property": ["Our DFT code, r²SCAN single point, 2 runs (76 atoms): 13 s (12 k-points) and 36 s (72 k-points) on 16 vCPUs (AMD EPYC).", "Our DFT code, r²SCAN single point with band energies, 4 runs (76 atoms): from 15 s (12 k-points, bands at 10 k-points) to 41 s (12 k-points, bands at 54 k-points) on 16 vCPUs (AMD EPYC), summing to 97 s.", "Our DFT code, HSE06 single point with band energies (76 atoms, 9 k-points, bands at 1 k-point): 2.4 min on 32 vCPUs (AMD EPYC).", "Our DFT code, r²SCAN DFPT Γ-point phonons, permittivity and Born charges with their ground state (76 atoms, 12 k-points, further k-points of its own for the field's response): 4.3 min on 16 vCPUs (AMD EPYC).", "pydefect, finite-size charge corrections, 20 runs: 2 to 10 s each on 4 vCPUs, summing to 96 s.", "Its runs, timed or not, include those on the perfect crystal, and the semilocal search for the defect's structures."]}}